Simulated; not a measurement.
{"formula": "Ti2WFe", "space_group": "P4/mmm", "property": "magnetic ordering temperature, exchange couplings and magnons", "method": {"name": "r²SCAN linear response, with a classical Monte Carlo", "program": "The DFT code and UppASD 6.0.2"}, "notes": ["The spins are turned slightly, with all the electrons free to relax, and the energy is mapped on E = −Σ J e·e over pairs of unit vectors, so a positive J favours parallel spins.", "The Curie–Weiss temperature is much rougher than an ordering temperature, and can have the wrong sign where couplings compete.", "A coupling's neighbours are the number of such pairs that an atom of its first site has, on average.", "The values leave out spin–orbit coupling.", "The remaining notes are on the crystal's structure and ground state.", "r²SCAN puts the magnetic metals Cr, Fe and Co too low in energy beside many of their compounds, so one that has been made can seem unstable, most of all where that element is among its competing phases.", "r²SCAN can give a metal moments that are too large, or that the real one lacks, and can choose the wrong order."], "caution": "Some of these results are doubtful; see the notes after them.", "structure": {"cell": {"a": 3.084, "c": 6.216}, "sites": [["Ti", "2g", 0, 0, 0.2621], ["W", "1c", 0.5, 0.5, 0], ["Fe", "1d", 0.5, 0.5, 0.5]], "relaxed_in": "r²SCAN", "starting_structure": "a calculated one from the Alexandria database"}, "values": {"neel_temperature_K": 826, "mean_field_temperature_K": 1190, "curie_weiss_temperature_K": 1100, "model_keeps_the_order": true, "magnon_bandwidth_meV": 510, "fastest_magnon_speed_km_per_s": null, "mean_spins_by_hirshfeld_partitioning_μB": {"Fe": 1.84}, "chief_couplings": [{"pair": "Fe–Fe", "distance_Å": 3.08, "neighbours": 4, "spins": "parallel", "J_meV": 54.7}, {"pair": "Fe–Fe", "distance_Å": 4.36, "neighbours": 4, "spins": "parallel", "J_meV": 3.7}, {"pair": "Fe–Fe", "distance_Å": 6.17, "neighbours": 4, "spins": "parallel", "J_meV": 12.8}, {"pair": "Fe–Fe", "distance_Å": 6.22, "neighbours": 2, "spins": "opposed", "J_meV": 3.5}, {"pair": "Fe–Fe", "distance_Å": 6.94, "neighbours": 8, "spins": "opposed", "J_meV": -1.8}]}, "ground_state": {"method": "r²SCAN", "program": "dft", "energy_above_hull_meV_per_atom": 121, "magnetic_order": "antiferromagnetic"}, "notes_on_the_results": {"notes": ["In this calculation it is a metal. The moment on Ti (0.57 μB) counts as induced, and not as a spin. Induced moments are by Hirshfeld's partitioning. The spins of Fe are given the atoms' own moments, by Hirshfeld's partitioning, since the DFT code's figure for the moment that turns with each is much smaller, or of the other sign. The magnons depend on that choice, and are rough.", "All of one atom's couplings add up to: Fe +308 meV. In such a sum each counts as positive where it favours this order. The model fades them out between 12 and 24 Å, and each sum is of the faded ones, though the chief couplings are given whole. In the model, parallel spins lie 11 meV per spin above this order, with the structure held.", "In the model this order is stable against every small turn, so no spiral, canting or other order lies lower.", "The magnons are from linear spin-wave theory without anisotropy. The long waves' speed in the slowest direction couldn't be settled. The higher magnons would be broadened by the electrons' spin flips.", "The response is on a k-mesh of 784 points, with a smearing of 0.1 eV.", "A metal's distant couplings converge slowly. In our test on 142 metals of up to 16 atoms, by the force theorem, a k-mesh 1.5 times as fine, with the couplings faded out by 36 Å, changed the mean-field temperature by a median 1%. It changed those stiffnesses and magnon speeds that we would give as values by a median 3%, and one in ten by over 14%, and it reversed the order's stability against small turns in 9 of the metals.", "With all its spins parallel, the crystal lies 4.2 meV per spin above this order in r²SCAN, which is far less than in the model. The long magnons' speed rests on that energy, so the model's, 29 km/s, isn't given as a value."]}, "run_times": {"this_property": ["r²SCAN single point (8 atoms, 144 k-points, spin-polarised, light settings): 22 s on 4 vCPUs (Intel Xeon).", "r²SCAN single point with exchange couplings (8 atoms, 784 k-points, spin-polarised): 7.4 min on 4 vCPUs (Intel Xeon).", "UppASD, classical Heisenberg Monte Carlo temperature scan with the model's ground state and spin waves (2 spins and 950 couplings per cell, supercells of some thousands of spins): 12 min on 2 vCPUs (AMD EPYC).", "Together these used 54 vCPU-minutes."]}}